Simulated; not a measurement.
{"formula": "YbCo6Ge6", "space_group": "P6/mmm", "property": "magnetic ground state among collinear orders", "method": {"name": "r²SCAN", "program": "dft", "known_error": "On metals of V to Ni other than oxides and halides in our tests, it told rightly whether a magnet has a net moment or is an antiferromagnet in 82 of 96, made strong magnets' net moments 14% too large on average, and gave moments to 13 of 22 that have no magnetic order. Its competing phases and elements may have used any of our builds. Put on one zero, their energies agreed within 0.13 meV per atom in nine of ten, but about one magnetic run in fifty ended in another state."}, "notes": ["The moments are spins alone, and a site's is that within a sphere whose radius is about 0.4 of its atom's shortest bond.", "The values with spin–orbit coupling rest on a further run, with no atom moved and the spins started along c. All the others leave it out.", "r²SCAN binds trivalent Yb too weakly, by about 0.6 eV for each Yb atom beyond its usual error, and divalent YbCl₂ by 0.4, in our tests against measurement. It also puts Yb's filled 4f levels too high, which narrows the gap of a compound of divalent Yb or closes it. r²SCAN puts the magnetic metals Cr, Fe and Co too low in energy beside many of their compounds, so one that has been made can seem unstable, most of all where that element is among its competing phases.", "Plain r²SCAN's moments in the antiferromagnetic metals that we tested were about right where the measured ones are large, but 1 to 2 μB too high where those are about 2 μB or less. Plain r²SCAN also gives moments, small or large, to many metals that have no magnetic order."], "caution": "Some of these results are doubtful; see the notes after them.", "values": {"magnetic_order": "antiferromagnetic", "kind_of_order_is_decided_in_this_method": true, "net_moment_μB_per_formula_unit": 0.0, "site_moments_μB": {"Co": [1.07, -1.07, 1.01, -1.01]}, "with_spin_orbit": {"sizes_of_spin_moments_μB": {"Co": 1.02}, "net_spin_moment_μB_per_formula_unit": 0.06}, "without_it_on_the_same_k_points": {"sizes_of_spin_moments_μB": {"Co": 1.03}, "net_spin_moment_μB_per_formula_unit": 0.0}, "list_of_orders": [{"order": "the ground state's order (spins opposed in 2/3 of the Co–Co pairs at 2.54 Å, all at 3.90 Å and all at 3.95 Å)", "energy_meV_per_magnetic_atom": -36}, {"order": "spins opposed in none of the Co–Co pairs at 2.54 Å, all at 3.90 Å and all at 3.95 Å (1.3 μB on Co)", "energy_meV_per_magnetic_atom": -28}, {"order": "spins opposed in 2/3 of the Co–Co pairs at 2.54 Å, 2/3 at 3.90 Å and 2/3 at 3.95 Å (0.1 μB on Yb)", "energy_meV_per_magnetic_atom": -27}, {"order": "spins opposed in 1/3 of the Co–Co pairs at 2.54 Å, 2/3 at 3.90 Å and 2/3 at 3.95 Å", "energy_meV_per_magnetic_atom": -22}, {"order": "parallel spins", "energy_meV_per_magnetic_atom": 0}]}, "structure": {"cell": {"a": 5.063, "c": 7.847}, "sites": [["Yb", "1a", 0, 0, 0], ["Co", "6i", 0.5, 0, 0.2517], ["Ge", "2c", "1/3", "2/3", 0], ["Ge", "2d", "1/3", "2/3", 0.5], ["Ge", "2e", 0, 0, 0.3444]], "relaxed_in": "r²SCAN", "starting_structure": "a calculated one from the Materials Project"}, "ground_state": {"method": "r²SCAN", "program": "dft", "energy_above_hull_meV_per_atom": 62}, "notes_on_the_results": {"notes": ["By their coarse meshes of k-points, the list's energies can be several meV off.", "Spins are opposed in 2/3 of the Co–Co pairs at 2.53 Å. The spins form alternating (101) layers, 1.9 Å apart.", "This is the lowest state found from 15 collinear starts. The list's distances and energies, per Co, are from rougher runs with fewer k-points, on the structure relaxed from parallel spins. With the two compared states relaxed and with the full k-points, this state lies 7.1 meV per Co below parallel spins. The list leaves out further states, from −18.7 up.", "By our own fit to the orders' energies, the couplings compete. So a non-collinear order, which this search leaves out, may be lower.", "In its magnetic order, a distortion strains the crystal by up to 1.0% and shifts atoms by up to 0.01 Å, which is averaged out in the structure that is given.", "Spin–orbit coupling takes the ground state's density of states at the Fermi level from 0.50 to 0.71 per eV per atom. So large a change may come from a sharp peak, and is then unreliable."]}}